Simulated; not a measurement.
{"formula": "MoF5", "space_group": "C2/m", "property": "relaxed structure and ground state", "method": {"name": "r²SCANh", "program": "dft", "in_general": "The crystal is relaxed with density functional theory in a plane-wave PAW code, using r²SCANh, a hybrid of r²SCAN with a tenth of exact exchange, with spin. DFT starts from a learned potential's guess (PET-MAD or PET-OMat) where that lies near the starting structure, and from the starting structure too where the guess goes far. A few collinear magnetic orders are tried wherever a moment survives, and the relaxation keeps the starting symmetry unless such an order lowers it. All this is at 0 K, for perfectly ordered crystals, without zero-point energy, spin–orbit coupling, a Hubbard U or long-range dispersion forces. Here r²SCAN relaxes each crystal first and searches its magnetic orders. r²SCANh then relaxes it again on a coarser k-mesh, and its energy is corrected to the usual mesh by the change that r²SCAN shows between the two. That leaves an error of about 2 meV per atom in an insulator, and up to 20 in a metal. Where both functionals give a crystal no moments and a gap of over 0.15 eV, and r²SCAN shows that the coarser mesh displaces its structure, that is corrected in the same way."}, "values": {"volume_Å3_per_atom": 14.69, "density_g_per_cm3": 3.6, "formation_energy_eV_per_atom": -2.704, "band_gap_eV": 1.93, "least_direct_gap_eV": 1.93, "magnetic_order": "ferrimagnetic", "net_spin_moment_μB_per_formula_unit": 0.0, "largest_atomic_spin_moment_μB": 0.48}, "structure": {"cell": {"a": 9.606, "b": 14.257, "c": 5.177, "beta": 96.08}, "sites": [["Mo", "4g", 0, 0.2039, 0], ["Mo", "4i", 0.2583, 0, 0.7544], ["F", "4i", 0.1351, 0, 0.4655], ["F", "4i", 0.328, 0, 0.0927], ["F", "8j", 0.1017, 0.1835, 0.3088], ["F", "8j", 0.116, 0.2926, 0.8826], ["F", "8j", 0.1273, 0.1018, 0.8732], ["F", "8j", 0.1283, 0.4076, 0.3501]], "relaxed_in": "r²SCANh", "starting_structure": "a calculated one from the Materials Project", "before_relaxation": {"space_group": "C2/m", "cell": {"a": 9.505, "b": 14.109, "c": 5.052, "beta": 96.62}, "sites": [["Mo", "4g", 0, 0.2069, 0], ["Mo", "4i", 0.2596, 0, 0.7422], ["F", "4i", 0.1328, 0, 0.4434], ["F", "4i", 0.3372, 0, 0.0886], ["F", "8j", 0.1055, 0.1878, 0.3192], ["F", "8j", 0.1186, 0.2966, 0.8807], ["F", "8j", 0.1272, 0.1024, 0.8696], ["F", "8j", 0.1272, 0.4053, 0.3667]]}}, "notes_on_the_results": {"notes": ["Relaxed MoF₅: space group C2/m, 24 atoms in the primitive cell, 14.69 Å³ per atom, 3.60 g/cm³", "Neighbours: Mo1 and Mo2 have 6 F (4 at 1.81 to 1.83 and 2 at 2.05 to 2.06 Å) [MoF₆ octahedron, uneven bonds, angles 83 to 97°]. F1, F2, F3, F4 and F6 have 1 Mo at 1.81 to 1.83 Å. F5 has 2 Mo at 2.05 and 2.06 Å (179° apart).", "The strongest bonds, judged by their lengths, form separate Mo₄F₂₀ groups, and the shortest contact between those is F–F at 2.66 Å.", "Formation energy: −2.704 eV per atom, from bcc Mo (space group Im-3m) and F₂ molecules.", "Magnetism: ferrimagnetic, with no net moment. Its opposed Mo moments are equal, as in an antiferromagnet, and it counts as ferrimagnetic only because no symmetry relates their sites. Spins are opposed in all of the Mo1–Mo2 pairs at 4.11 Å and in all at 4.92 Å. The pairs that F bridges at over 140° are Mo–F–Mo at 4.11 Å (179°), all opposed. The moments within atomic spheres, whose radii are about 0.4 of each atom's shortest bond and so grow with it, are Mo1 0.48, Mo2 −0.48, F4 0.06, F6 −0.06 μB. r²SCAN searched the magnetic orders from 23 collinear starts, and its best with opposed spins was then relaxed in r²SCANh, as were parallel spins. In r²SCANh it lies 22 meV per Mo below them. In r²SCAN itself, the best order with opposed spins lies 29 meV per Mo below parallel spins.", "r²SCAN had relaxed the crystal to 14.60 Å³ per atom.", "Band gap (r²SCANh): 1.93 eV, direct, at the zone-boundary point k = (0.5, 0.5, −0.5). Both edges belong to the spin of the negative moments. The valence bands are as high at Γ, to within 0.01 eV. On this structure r²SCAN's gap is 0.80 eV, and direct. Here k is in the reciprocal axes of the conventional cell."]}, "run_times": {"this_calculation": ["r²SCAN single point, 31 runs (spin-polarised): from 5 s (24 atoms, 45 k-points, light settings) to 62 s (24 atoms, 120 k-points) on 16 vCPUs, summing to 7.2 min.", "r²SCAN single point, 3 runs (24 atoms): from 10 s (45 k-points, light settings) to 14 s (24 k-points, spin-polarised) on 4 vCPUs (AMD EPYC), summing to 36 s.", "r²SCAN relaxation, 6 runs (spin-polarised): from 12 s (24 atoms, 120 k-points, 2 steps) to 32 s (48 atoms, 3×3×3 k-mesh, 9 steps) on 16 vCPUs (AMD EPYC), summing to 2.1 min.", "r²SCANh single point, 3 runs (24 atoms, 24 k-points, spin-polarised): 23 s to 2.2 min each on 16 vCPUs, summing to 4.3 min.", "PBEsol+U single point, 4 runs (24 atoms, 9 k-points, spin-polarised): 6 to 7 s each on 4 vCPUs (AMD EPYC), summing to 27 s.", "PBEsol+U search for the lowest filling of the orbitals, 2 runs (24 atoms, 9 k-points, spin-polarised, light settings): 59 to 89 s each on 4 vCPUs (AMD EPYC).", "r²SCANh single point, 2 runs (24 atoms, 24 k-points, spin-polarised): 4.2 to 6.2 min each on 16 vCPUs (Intel Xeon).", "r²SCANh relaxation, 2 runs (24 atoms, 24 k-points, spin-polarised): 2.5 min (8 steps) and 3.8 min (7 steps) on 16 vCPUs.", "r²SCAN single point with band energies, 2 runs (24 atoms, 120 k-points, spin-polarised): 19 s (bands at 63 k-points) and 26 s (bands at 130 k-points) on 16 vCPUs (AMD EPYC).", "r²SCANh single point with band energies (24 atoms, 24 k-points, bands at 4 k-points, spin-polarised): 46 s on 16 vCPUs (AMD EPYC).", "Together these used 8.7 vCPU-hours."]}}